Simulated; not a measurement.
{"formula": "Hf5Mn4Al", "space_group": "P4/mmm", "property": "Bader charges", "method": {"name": "r²SCAN, with Bader's analysis of the density", "program": "our DFT code", "known_error": "In our tests on over 100 crystals, our DFT code's and VASP's mean charges of an element differed by 0.01 e in the median, and by about 0.3 e at most, in perchlorates, where our DFT code's match a calculation with all the electrons."}, "notes": ["Sites are numbered by element in the order of the structure's list, and are given only where an element's atoms differ by 0.05 e or more.", "A Bader charge is not an oxidation state: in a salt it's usually smaller, and in an alloy it also counts how the atoms share the space.", "Our own script averages the atoms' charges, and gives any maximum of the density on a bond between two like atoms of a non-metal or metalloid to those atoms.", "Electrons between the atoms, as in an electride, count as an atom's unless the density has a maximum there.", "The values leave out spin–orbit coupling.", "The remaining notes are on the crystal's structure and ground state.", "r²SCAN can give a metal moments that are too large, or that the real one lacks, and can choose the wrong order.", "r²SCAN's large moments on Mn made several metals' volumes over 5% too large in our tests."], "caution": "The crystal's structure or ground state is in some doubt; see the notes after the results.", "structure": {"cell": {"a": 3.214, "c": 16.349}, "sites": [["Hf", "1a", 0, 0, 0], ["Hf", "2g", 0, 0, 0.2068], ["Hf", "2g", 0, 0, 0.3909], ["Mn", "2h", 0.5, 0.5, 0.1013], ["Mn", "2h", 0.5, 0.5, 0.3014], ["Al", "1d", 0.5, 0.5, 0.5]], "relaxed_in": "r²SCAN", "starting_structure": "a calculated one from the Alexandria database"}, "values": {"mean_charges_e": {"Hf": 1.02, "Mn": -1.07, "Al": -0.82}, "charges_of_unlike_sites_e": {"Hf1": 0.88, "Hf2": 1.09, "Hf3": 1.01, "Mn1": -0.9, "Mn2": -1.23}, "mean_basin_volumes_Å3": {"Hf": 15.6, "Mn": 17.9, "Al": 19.4}}, "ground_state": {"method": "r²SCAN", "program": "our DFT code", "energy_above_hull_meV_per_atom": 117, "magnetic_order": "antiferromagnetic"}, "notes_on_the_results": {"notes": ["The remaining notes are on the crystal's structure and ground state.", "Against the structure on which the magnetic orders were first compared, the lowest one's relaxation strains the crystal by up to 2.0% and shifts atoms by up to 0.09 Å."]}, "run_times": {"this_property": ["Our DFT code, r²SCAN single point with Bader charges (10 atoms, 484 k-points, spin-polarised): 5.2 min on 4 vCPUs (Intel Xeon)."]}}